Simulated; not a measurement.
{"formula": "Mg3Ag5", "space_group": "Cmmm", "property": "optical response and colour of a metal", "method": {"name": "r²SCAN", "program": "dft", "known_error": "In our tests on 21 metals, its reflectance near 633 nm missed the measured one by 4 percentage points in the median, but by 19 to 28 in copper, TiN and AuAl₂, and in an earlier test by 38 in VN."}, "notes": ["The spectrum is that of independent particles, without local fields or spin–orbit coupling. The free electrons' damping isn't calculated, but taken as 0.1 eV. The transitions between bands are smeared by 0.1 eV, and their lifetimes, which would smooth peaks and dips, are left out.", "A reflectance is a flat surface's at normal incidence, and the colour is that of its mirror reflection in daylight. They and ε are means over polarisations. The film is free-standing and has that mean ε, and the sunlight is AM1.5G. The sphere is far smaller than the wavelength, and a value for a range is a mean over photon energy. The dip is the lowest clear local minimum from 390 to 750 nm, and its place is only rough.", "r²SCAN puts the filled d bands of Ag too high, so any transitions from them begin too low, in a true metal by some tenths of an eV.", "The lowest plasmon is taken as the first energy at which ε₁ rises through zero with an ε₂ under 2, or under 5 if that zero is sharp. The strongest peak of energy loss can lie far higher."], "structure": {"cell": {"a": 7.235, "b": 8.831, "c": 4.444}, "sites": [["Mg", "2a", 0, 0, 0], ["Mg", "4j", 0, 0.2684, 0.5], ["Ag", "2b", 0.5, 0, 0], ["Ag", "4e", 0.25, 0.25, 0], ["Ag", "4h", 0.2302, 0, 0.5]], "relaxed_in": "r²SCAN", "starting_structure": "a calculated one, made by putting other elements into a structure from the Materials Project or the Crystallography Open Database and relaxing it with the learned potential PET-OMat"}, "values": {"unscreened_plasma_energy_of_free_electrons_eV": 8.27, "polarisation_of_plasmon_and_onset": "none, as they are those of the mean ε", "lowest_plasmon_eV": 7.84, "interband_onset_eV": null, "reflectance_percent": {"450 nm": 74, "550 nm": 66, "633 nm": 79, "650 nm": 83}, "permittivity_at_633_nm": {"ε1": -12, "ε2": 5.9}, "dip_in_reflectance": {"wavelength_nm": 560, "reflectance_percent": 65}, "interband_ε2": {"0.5 eV": 55, "0.75 eV": 15, "1 eV": 5.9, "1.25 eV": 3.5, "1.5 eV": 3.0, "2 eV": 5.5, "3 eV": 4.5, "5 eV": 3.0}, "plasmonic_quality_−ε1/ε2_at_633_nm": 2.1, "colour_CIELAB": {"L*": 86, "a*": 6, "b*": -4, "C*": 7}, "sunlight_absorbed_by_an_opaque_piece_percent": 15, "daylight_through_a_10_nm_film_percent": 36, "width_of_hyperbolic_range_eV": 0.0, "absorption_of_a_small_sphere_in_water_um2_per_um3": {"400 to 700 nm": 19, "700 to 1350 nm": 1.1}, "mean_interband_ε2_from_800_to_2500_nm": 12}, "ground_state": {"method": "r²SCAN", "program": "dft", "energy_above_hull_meV_per_atom": 18, "magnetic_order": "none"}, "notes_on_the_results": {"notes": ["The free electrons' plasma energy is 8.27 eV (8.2 along a, 8.3 along b and 8.2 along c). With the transitions between bands, the lowest plasmon lies at 7.84 eV, where the mean ε₁ rises through zero and ε₂, with the free electrons' part, is 1.5. By axis, the lowest plasmons are: 7.91 eV along a, 7.81 eV along b and 7.76 eV along c.", "Up to 8 eV, the mean ε₂ of the transitions between bands has a local peak of 11 at 2.4 eV. It is already over 1 at 0.3 eV, the lowest energy that is looked at, so no onset is given. A clear window, in which it stays under 1 just above the plasmon, is looked for only where the plasmon lies under 5 eV.", "At 633 nm, depending on the polarisation, it reflects 74% along a, 83% along b and 81% along c, a contrast of 8 points by the unrounded values.", "The absorption of a small sphere of it in water has no strong, clear peak between 0.5 and 5 eV, but rises to 136 μm² per μm³ by 5 eV. The sphere's plasmon needs ε₁ near −3.5 and a small ε₂.", "From 7.77 eV to 7.90 eV, ε₁ is negative for one polarisation and positive for another. But to count as hyperbolic it has to be larger in size than ε₂ in both, and no such range is 0.05 eV wide. Within that stretch it comes nearest at 7.85 eV, where ε is −0.04 + 1.4i along a, 0.02 + 1.6i along b and 0.04 + 1.6i along c.", "The remaining notes are on the crystal's structure and ground state.", "Another structure of this formula, one from OQMD in space group P4/mmm, lies 5 meV per atom below the crystal."]}, "run_times": {"this_property": ["r²SCAN single point with independent-particle optics (8 atoms, 448 k-points, 112-point k-mesh for the optics, 108 bands, k·p interpolation between the k-points): 66 s on 4 vCPUs (AMD EPYC)."]}}